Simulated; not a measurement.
{"formula": "K4Au2BiSb", "space_group": "Amm2", "property": "orbital make-up of the electronic states", "method": {"name": "r²SCAN+rVV10, with Löwdin's projections of the states", "program": "our DFT code", "known_error": "In our tests on 61 crystals, our DFT code and VASP agreed within 0.05 eV on a centre and 1 point on a share nine times in ten, but another choice of orbitals often changes a share by 10 to 60% of itself, and typically moves a centre by 0.1 eV, or by 0.3 for an early metal's d and 0.7 for a metal's p."}, "notes": ["Our DFT code projects the states on free atoms' orbitals, made orthogonal by Löwdin's method, and our own script averages over energy, so counts and shares are approximate.", "A shell's centre is the mean energy of the middle 80% of its filled states, over all its element's atoms, and its marks are the means around their 10% and 90% points. Its count includes its share of the bonds, so a formally empty shell has one too.", "Energies are from the valence-band top, and states are counted down to −12 eV, or −17 for K 3p, Bi 6s, Bi 6p, Sb 5s and Sb 5p. A shell may have gaps between its marks, so its centre is a mean and needn't be a level. Weight in a distant band can pull a mark far out, and the centre too.", "The shares of the highest filled and the lowest empty state are means over any states that are degenerate with them. Those within 0.3 eV can differ, since a flatter band nearby can outweigh that state.", "These states are calculated without spin–orbit coupling, which would split Au 5d, Bi 6p and Sb 5p.", "The remaining notes are on the crystal's structure and ground state.", "With spin–orbit coupling a gap in r²SCAN+rVV10 is usually too narrow, so it needn't be nearer the real one than the gap without."], "caution": "Some of these results are doubtful; see the notes after them.", "values": {"filled_shells": {"K 3p": {"electrons_per_atom": 6.0, "centre_eV": -14.77, "lower_mark_eV": -14.9, "upper_mark_eV": -14.7}, "Au 5d": {"electrons_per_atom": 9.8, "centre_eV": -3.65, "lower_mark_eV": -4.4, "upper_mark_eV": -2.8}, "Bi 6s": {"electrons_per_atom": 1.8, "centre_eV": -10.2, "lower_mark_eV": -10.4, "upper_mark_eV": -7.2}, "Bi 6p": {"electrons_per_atom": 4.3, "centre_eV": -1.3, "lower_mark_eV": -4.0, "upper_mark_eV": -0.3}, "Sb 5s": {"electrons_per_atom": 1.7, "centre_eV": -8.54, "lower_mark_eV": -8.9, "upper_mark_eV": -4.5}, "Sb 5p": {"electrons_per_atom": 4.4, "centre_eV": -1.44, "lower_mark_eV": -4.3, "upper_mark_eV": -0.3}}, "shares_within_0.3_eV_of_the_valence_band_top_percent": {"Bi 6p": 42, "Sb 5p": 37, "Au 5d": 10, "the rest": 11}, "shares_within_0.3_eV_of_the_conduction_band_bottom_percent": {"Sb 5p": 3, "Bi 6p": 3, "Au 5d": 1, "the rest": 92}, "shares_of_the_highest_filled_state_percent": {"Sb 5p": 41, "Bi 6p": 41, "Au 5d": 10, "the rest": 8}, "shares_of_the_lowest_empty_state_percent": {"Sb 5p": 1, "Bi 6p": 1, "the rest": 98}}, "structure": {"cell": {"a": 6.516, "b": 10.476, "c": 7.861}, "sites": [["K", "4d", 0, 0.1686, 0], ["K", "4e", 0.5, 0.1719, 0.3448], ["Au", "4c", 0.2547, 0, 0.6789], ["Bi", "2a", 0, 0, 0.4013], ["Sb", "2b", 0.5, 0, 0.9493]], "relaxed_in": "r²SCAN+rVV10", "starting_structure": "a calculated one from the Open Quantum Materials Database"}, "ground_state": {"method": "r²SCAN+rVV10", "program": "our DFT code", "energy_above_hull_meV_per_atom": 1, "magnetic_order": "none"}, "notes_on_the_results": {"notes": ["The highest energy at which K 3p holds most of the states is −14.63 eV, and the next band begins 4.20 eV above that.", "The rest of the states lies in shells that aren't named, such as most elements' outer s, or in no orbital, as between the atoms. At the conduction-band bottom it is so large that the named shells are a poor description. Most metals' empty p shells aren't projected on, so their neighbours' counts and shares take in part of that weight.", "The remaining notes are on the crystal's structure and ground state.", "Spin–orbit coupling narrows the gap in r²SCAN+rVV10 little, if at all. In our tests on such compounds of Pb, Bi or Po, that gap was typically 20 to 30% narrower than HSE06's, which may itself be too wide."]}, "run_times": {"this_property": ["Our DFT code, r²SCAN+rVV10 single point with density of states (8 atoms, 4×4×4 k-mesh, 9×9×9 k-mesh for the density of states): 36 s on 16 vCPUs (Intel Xeon)."]}}